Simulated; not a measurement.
{"formula": "Al3BN4", "space_group": "Cm", "property": "barrier to an ion's migration", "of": {"ion": "Al", "charge": 3, "mechanism": "vacancy", "path": "the easiest"}, "method": {"name": "a search for hops in the learned potential PET-MAD, which gave no path to be calculated in r²SCAN", "program": "UPET 0.3.1 and ASE 3.30", "known_error": "Ions with a charge of over 2, whose supercells err more, weren't tested against measurements, but plain r²SCAN missed 15 measured barriers of other vacancies by 0.12 eV on average."}, "notes": ["Within one search, any second potential only recalculates the energies, with no atom moved, and its figures aren't given here.", "The remaining notes are on the crystal's structure and ground state.", "The gap in r²SCAN is typically 20 to 30% too narrow, by our tests."], "values": {"barrier_eV": null}, "structure": {"cell": {"a": 10.835, "b": 2.993, "c": 5.17, "beta": 117.64}, "sites": [["Al", "2a", 0, 0, 0], ["Al", "2a", 0.2391, 0, 0.5791], ["Al", "2a", 0.4838, 0, 0.4781], ["B", "2a", 0.7332, 0, 0.0493], ["N", "2a", 0.0495, 0, 0.3857], ["N", "2a", 0.2869, 0, 0.2625], ["N", "2a", 0.5668, 0, 0.8904], ["N", "2a", 0.7998, 0, 0.8281]], "relaxed_in": "r²SCAN", "starting_structure": "an ordered model of a disordered alloy, made by putting other elements into a structure from the Materials Project or the Crystallography Open Database and relaxing it with the learned potential PET-OMat"}, "ground_state": {"method": "r²SCAN", "program": "dft", "energy_above_hull_meV_per_atom": 259, "magnetic_order": "none"}, "notes_on_the_results": {"notes": ["No barrier is given, since the perfect crystal is unstable in the learned potential PET-MAD: relaxed from small random shifts, its atoms end up to 0.5 Å from their sites, and its energy falls by 27 meV per atom, which is too far for the search to follow hops between those sites. That rests on structures that the potential relaxed and DFT didn't."]}, "run_times": {"this_property": ["The learned potential PET-MAD, relaxations and nudged elastic bands for a vacancy's hops, unfinished (71 atoms): 31 s on 16 vCPUs (AMD EPYC)."]}}